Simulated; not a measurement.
{"formula": "LiTaO3", "space_group": "Pnma", "property": "shifts of the vibrations at Γ with pressure", "method": {"name": "harmonic modes at Γ, from force constants by perturbation theory in r²SCAN, in cells with 2% less and more volume, with the shape and atoms relaxed", "program": "The DFT code, with our own scripts for the modes and their slopes", "known_error": "In our tests on 14 insulators without moments, half of 62 measured slopes, all under 10 cm⁻¹ per GPa, were met within 0.4, and nine in ten within 1.1."}, "notes": ["A Grüneisen parameter is −d ln ν/d ln V, and a slope is that times the frequency over the bulk modulus, both at zero pressure and 0 K.", "A line whose frequency is imaginary or zero is given no shift.", "Under 50 cm⁻¹ neither a Grüneisen parameter nor a slope counts as a value, since a small error in the forces can change them much.", "In our tests, two codes' Grüneisen parameters differed by up to 0.15 for lines above 170 cm⁻¹, and mostly by up to 0.4 for those from 90 to 150, and none under 90 was compared. For a line near 90 cm⁻¹ that pressure softens fast, they were −5.9 and −4.4.", "Polar modes are taken at their transverse frequencies.", "A negative frequency is an imaginary one.", "Wavevectors q are in the reciprocal axes of the conventional cell.", "The values leave out spin–orbit coupling.", "The remaining notes are on the crystal's structure and ground state.", "In a wide-gap oxide of Ti, V, Nb, Ta, Mo or W, the gap in r²SCAN is typically 0 to 15% below the measured edge of absorption, by our tests."], "caution": "Some of these results are doubtful; see the notes after them.", "structure": {"cell": {"a": 5.076, "b": 8.499, "c": 4.702}, "sites": [["Li", "4a", 0, 0, 0], ["Ta", "4c", 0.0564, 0.25, 0.4431], ["O", "4c", 0.3917, 0.25, 0.6924], ["O", "8d", 0.2022, 0.6023, 0.7068]], "relaxed_in": "r²SCAN", "starting_structure": "a calculated one from the Materials Project"}, "values": {"highest_mode_slope_cm-1_per_GPa": null, "highest_mode_gruneisen_parameter": null, "least_gruneisen_parameter_of_modes_from_50_cm-1": null, "modes": [{"frequency_cm-1": -47, "symmetry": "Au", "allowed_in": "neither Raman nor infrared", "gruneisen_parameter": null, "slope_cm-1_per_GPa": null, "kinetic_energy_and_motion": "Li 67%, O 33%"}, {"frequency_cm-1": 49, "symmetry": "B2u", "allowed_in": "infrared", "gruneisen_parameter": null, "slope_cm-1_per_GPa": null, "kinetic_energy_and_motion": "Li 72%, O 28%"}, {"frequency_cm-1": 68, "symmetry": "Ag", "allowed_in": "Raman", "gruneisen_parameter": null, "slope_cm-1_per_GPa": null, "kinetic_energy_and_motion": "Ta 89%"}, {"frequency_cm-1": 83, "symmetry": "B1g", "allowed_in": "Raman", "gruneisen_parameter": null, "slope_cm-1_per_GPa": null, "kinetic_energy_and_motion": "Ta 83%, O 17%"}, {"frequency_cm-1": 90, "symmetry": "B2g", "allowed_in": "Raman", "gruneisen_parameter": null, "slope_cm-1_per_GPa": null, "kinetic_energy_and_motion": "Ta 88%"}, {"frequency_cm-1": 152, "symmetry": "Au", "allowed_in": "neither Raman nor infrared", "gruneisen_parameter": null, "slope_cm-1_per_GPa": null, "kinetic_energy_and_motion": "Ta 95%"}, {"frequency_cm-1": 153, "symmetry": "B3g", "allowed_in": "Raman", "gruneisen_parameter": null, "slope_cm-1_per_GPa": null, "kinetic_energy_and_motion": "Ta 80%, O 20%"}, {"frequency_cm-1": 161, "symmetry": "B1u", "allowed_in": "infrared", "gruneisen_parameter": null, "slope_cm-1_per_GPa": null, "kinetic_energy_and_motion": "Li 91%"}, {"frequency_cm-1": 183, "symmetry": "B3u", "allowed_in": "infrared", "gruneisen_parameter": null, "slope_cm-1_per_GPa": null, "kinetic_energy_and_motion": "Ta 59%, Li 24%, O 17%"}, {"frequency_cm-1": 196, "symmetry": "Ag", "allowed_in": "Raman", "gruneisen_parameter": null, "slope_cm-1_per_GPa": null, "kinetic_energy_and_motion": "O 54%, Ta 46%"}, {"frequency_cm-1": 202, "symmetry": "B3u", "allowed_in": "infrared", "gruneisen_parameter": null, "slope_cm-1_per_GPa": null, "kinetic_energy_and_motion": "O 60%, Li 28%"}, {"frequency_cm-1": 223, "symmetry": "B3g", "allowed_in": "Raman", "gruneisen_parameter": null, "slope_cm-1_per_GPa": null, "kinetic_energy_and_motion": "O 83%, Ta 17%"}, {"frequency_cm-1": 227, "symmetry": "B2u", "allowed_in": "infrared", "gruneisen_parameter": null, "slope_cm-1_per_GPa": null, "kinetic_energy_and_motion": "O 77%, Li 23%"}, {"frequency_cm-1": 244, "symmetry": "B1u", "allowed_in": "infrared", "gruneisen_parameter": null, "slope_cm-1_per_GPa": null, "kinetic_energy_and_motion": "Ta 74%, Li 15%"}, {"frequency_cm-1": 252, "symmetry": "Ag", "allowed_in": "Raman", "gruneisen_parameter": null, "slope_cm-1_per_GPa": null, "kinetic_energy_and_motion": "O 52%, Ta 48%"}, {"frequency_cm-1": 257, "symmetry": "Au", "allowed_in": "neither Raman nor infrared", "gruneisen_parameter": null, "slope_cm-1_per_GPa": null, "kinetic_energy_and_motion": "O 69%, Li 31%"}, {"frequency_cm-1": 263, "symmetry": "B3u", "allowed_in": "infrared", "gruneisen_parameter": null, "slope_cm-1_per_GPa": null, "kinetic_energy_and_motion": "O 62%, Ta 19%, Li 19%"}, {"frequency_cm-1": 263, "symmetry": "B2g", "allowed_in": "Raman", "gruneisen_parameter": null, "slope_cm-1_per_GPa": null, "kinetic_energy_and_motion": "Ta 92%"}, {"frequency_cm-1": 268, "symmetry": "B1g", "allowed_in": "Raman", "gruneisen_parameter": null, "slope_cm-1_per_GPa": null, "kinetic_energy_and_motion": "O 100%"}, {"frequency_cm-1": 304, "symmetry": "B3u", "allowed_in": "infrared", "gruneisen_parameter": null, "slope_cm-1_per_GPa": null, "kinetic_energy_and_motion": "Li 48%, O 29%, Ta 23%"}, {"frequency_cm-1": 320, "symmetry": "B1u", "allowed_in": "infrared", "gruneisen_parameter": null, "slope_cm-1_per_GPa": null, "kinetic_energy_and_motion": "O 64%, Ta 26%"}, {"frequency_cm-1": 322, "symmetry": "B1g", "allowed_in": "Raman", "gruneisen_parameter": null, "slope_cm-1_per_GPa": null, "kinetic_energy_and_motion": "O 99%"}, {"frequency_cm-1": 328, "symmetry": "Ag", "allowed_in": "Raman", "gruneisen_parameter": null, "slope_cm-1_per_GPa": null, "kinetic_energy_and_motion": "O 96%"}, {"frequency_cm-1": 332, "symmetry": "Au", "allowed_in": "neither Raman nor infrared", "gruneisen_parameter": null, "slope_cm-1_per_GPa": null, "kinetic_energy_and_motion": "O 75%, Li 23%"}, {"frequency_cm-1": 344, "symmetry": "Ag", "allowed_in": "Raman", "gruneisen_parameter": null, "slope_cm-1_per_GPa": null, "kinetic_energy_and_motion": "O 90%; stretches Ta–O"}, {"frequency_cm-1": 362, "symmetry": "B3u", "allowed_in": "infrared", "gruneisen_parameter": null, "slope_cm-1_per_GPa": null, "kinetic_energy_and_motion": "O 87%; stretches Ta–O"}, {"frequency_cm-1": 363, "symmetry": "B2u", "allowed_in": "infrared", "gruneisen_parameter": null, "slope_cm-1_per_GPa": null, "kinetic_energy_and_motion": "O 66%, Li 24%"}, {"frequency_cm-1": 371, "symmetry": "B2g", "allowed_in": "Raman", "gruneisen_parameter": null, "slope_cm-1_per_GPa": null, "kinetic_energy_and_motion": "O 84%, Ta 16%"}, {"frequency_cm-1": 411, "symmetry": "B2u", "allowed_in": "infrared", "gruneisen_parameter": null, "slope_cm-1_per_GPa": null, "kinetic_energy_and_motion": "Li 50%, O 49%; stretches Li–O and Ta–O"}, {"frequency_cm-1": 417, "symmetry": "B1g", "allowed_in": "Raman", "gruneisen_parameter": null, "slope_cm-1_per_GPa": null, "kinetic_energy_and_motion": "O 98%; stretches Ta–O"}, {"frequency_cm-1": 417, "symmetry": "Au", "allowed_in": "neither Raman nor infrared", "gruneisen_parameter": null, "slope_cm-1_per_GPa": null, "kinetic_energy_and_motion": "Li 60%, O 40%; stretches Li–O"}, {"frequency_cm-1": 425, "symmetry": "B3g", "allowed_in": "Raman", "gruneisen_parameter": null, "slope_cm-1_per_GPa": null, "kinetic_energy_and_motion": "O 100%"}, {"frequency_cm-1": 434, "symmetry": "B1u", "allowed_in": "infrared", "gruneisen_parameter": null, "slope_cm-1_per_GPa": null, "kinetic_energy_and_motion": "Li 89%; stretches Li–O"}, {"frequency_cm-1": 437, "symmetry": "B2u", "allowed_in": "infrared", "gruneisen_parameter": null, "slope_cm-1_per_GPa": null, "kinetic_energy_and_motion": "O 63%, Li 36%; stretches Li–O"}, {"frequency_cm-1": 442, "symmetry": "B3u", "allowed_in": "infrared", "gruneisen_parameter": null, "slope_cm-1_per_GPa": null, "kinetic_energy_and_motion": "Li 70%, O 26%; stretches Li–O"}, {"frequency_cm-1": 448, "symmetry": "B3g", "allowed_in": "Raman", "gruneisen_parameter": null, "slope_cm-1_per_GPa": null, "kinetic_energy_and_motion": "O 99%; stretches Ta–O"}, {"frequency_cm-1": 456, "symmetry": "Au", "allowed_in": "neither Raman nor infrared", "gruneisen_parameter": null, "slope_cm-1_per_GPa": null, "kinetic_energy_and_motion": "O 66%, Li 34%"}, {"frequency_cm-1": 508, "symmetry": "B1u", "allowed_in": "infrared", "gruneisen_parameter": null, "slope_cm-1_per_GPa": null, "kinetic_energy_and_motion": "O 77%, Li 20%"}, {"frequency_cm-1": 532, "symmetry": "B2g", "allowed_in": "Raman", "gruneisen_parameter": null, "slope_cm-1_per_GPa": null, "kinetic_energy_and_motion": "O 99%"}, {"frequency_cm-1": 547, "symmetry": "B2u", "allowed_in": "infrared", "gruneisen_parameter": null, "slope_cm-1_per_GPa": null, "kinetic_energy_and_motion": "O 86%; stretches Ta–O"}, {"frequency_cm-1": 554, "symmetry": "B1u", "allowed_in": "infrared", "gruneisen_parameter": null, "slope_cm-1_per_GPa": null, "kinetic_energy_and_motion": "O 71%, Li 26%; stretches Ta–O"}, {"frequency_cm-1": 564, "symmetry": "Au", "allowed_in": "neither Raman nor infrared", "gruneisen_parameter": null, "slope_cm-1_per_GPa": null, "kinetic_energy_and_motion": "Li 75%, O 24%; stretches Li–O"}, {"frequency_cm-1": 573, "symmetry": "B2g", "allowed_in": "Raman", "gruneisen_parameter": null, "slope_cm-1_per_GPa": null, "kinetic_energy_and_motion": "O 99%; stretches Ta–O"}, {"frequency_cm-1": 579, "symmetry": "B2u", "allowed_in": "infrared", "gruneisen_parameter": null, "slope_cm-1_per_GPa": null, "kinetic_energy_and_motion": "Li 86%; stretches Li–O"}, {"frequency_cm-1": 582, "symmetry": "B3u", "allowed_in": "infrared", "gruneisen_parameter": null, "slope_cm-1_per_GPa": null, "kinetic_energy_and_motion": "Li 72%, O 27%; stretches Li–O"}, {"frequency_cm-1": 603, "symmetry": "B1u", "allowed_in": "infrared", "gruneisen_parameter": null, "slope_cm-1_per_GPa": null, "kinetic_energy_and_motion": "O 54%, Li 46%; stretches Li–O"}, {"frequency_cm-1": 624, "symmetry": "Ag", "allowed_in": "Raman", "gruneisen_parameter": null, "slope_cm-1_per_GPa": null, "kinetic_energy_and_motion": "O 98%; stretches Ta–O"}, {"frequency_cm-1": 628, "symmetry": "B3u", "allowed_in": "infrared", "gruneisen_parameter": null, "slope_cm-1_per_GPa": null, "kinetic_energy_and_motion": "O 93%; stretches Ta–O"}, {"frequency_cm-1": 632, "symmetry": "B3g", "allowed_in": "Raman", "gruneisen_parameter": null, "slope_cm-1_per_GPa": null, "kinetic_energy_and_motion": "O 98%; stretches Ta–O"}, {"frequency_cm-1": 645, "symmetry": "B1g", "allowed_in": "Raman", "gruneisen_parameter": null, "slope_cm-1_per_GPa": null, "kinetic_energy_and_motion": "O 86%; stretches Ta–O"}, {"frequency_cm-1": 647, "symmetry": "Au", "allowed_in": "neither Raman nor infrared", "gruneisen_parameter": null, "slope_cm-1_per_GPa": null, "kinetic_energy_and_motion": "O 90%; stretches Ta–O and Li–O"}, {"frequency_cm-1": 662, "symmetry": "B2g", "allowed_in": "Raman", "gruneisen_parameter": null, "slope_cm-1_per_GPa": null, "kinetic_energy_and_motion": "O 99%; stretches Ta–O"}, {"frequency_cm-1": 663, "symmetry": "B1u", "allowed_in": "infrared", "gruneisen_parameter": null, "slope_cm-1_per_GPa": null, "kinetic_energy_and_motion": "O 98%; stretches Ta–O"}, {"frequency_cm-1": 686, "symmetry": "Ag", "allowed_in": "Raman", "gruneisen_parameter": null, "slope_cm-1_per_GPa": null, "kinetic_energy_and_motion": "O 99%; stretches Ta–O"}, {"frequency_cm-1": 728, "symmetry": "B3u", "allowed_in": "infrared", "gruneisen_parameter": null, "slope_cm-1_per_GPa": null, "kinetic_energy_and_motion": "O 80%, Li 19%; stretches Li–O and Ta–O"}, {"frequency_cm-1": 828, "symmetry": "B2g", "allowed_in": "Raman", "gruneisen_parameter": null, "slope_cm-1_per_GPa": null, "kinetic_energy_and_motion": "O 100%; stretches Ta–O"}, {"frequency_cm-1": 830, "symmetry": "B1u", "allowed_in": "infrared", "gruneisen_parameter": null, "slope_cm-1_per_GPa": null, "kinetic_energy_and_motion": "O 99%; stretches Ta–O"}], "bulk_modulus_GPa": 54, "percent_change_of_axes_for_1_percent_of_volume": {"a": 0.07, "b": 0.88, "c": 0.06}}, "measured": ["Measured on LiTaO3 (trigonal, R3c): bulk modulus 126.36 GPa (298 K, Hill average of measured adiabatic single-crystal elastic constants).", "Measured on LiTaO3 (R3c): bulk modulus 124.6 GPa (single crystal, 298 K, constant E, Reuss value from measured single-crystal elastic constants)."], "ground_state": {"method": "r²SCAN", "program": "dft", "energy_above_hull_meV_per_atom": 111, "magnetic_order": "none"}, "notes_on_the_results": {"notes": ["Those differ slightly, which adds to the error of any difference between the runs, and can by itself fail a check.", "The lines at 49 and 161 cm⁻¹ move too unevenly on the two sides to have a single slope. Squeezing and stretching give Grüneisen parameters of 49.21 and 27.46 at 49 cm⁻¹; 2.97 and 1.57 at 161 cm⁻¹. Any other figure for such a line is the mean of the two sides', and counts as no value.", "An imaginary frequency means that in r²SCAN the crystal would distort along that vibration. Moving the atoms along the vibration at 47i cm⁻¹ would lower the space group to P2_12_12_1.", "No shift counts as a value, since the structure is unstable as calculated.", "Its harmonic spectrum, by frozen waves, has a mode of 92i cm⁻¹ at q = (0, 0, 1/2), so the crystal may distort at 0 K, and all of this is for the undistorted structure.", "The remaining notes are on the crystal's structure and ground state.", "The crystal lies 111 meV per atom above another structure of this formula, a measured one (COD 2101846) in space group R3c."]}, "run_times": {"this_property": ["r²SCAN relaxation in a fixed cell, 6 runs (20 atoms, 192 k-points): from 10 s (1 step) to 22 s (6 steps) on 16 vCPUs (AMD EPYC), summing to 90 s.", "r²SCAN DFPT Γ-point phonons with their ground state, 2 runs (20 atoms, 48 k-points): 28 to 29 s each on 16 vCPUs (AMD EPYC).", "r²SCAN DFPT Γ-point phonons with their ground state (20 atoms, 48 k-points): 2.6 min on 16 vCPUs (AMD EPYC).", "Together these used 81 vCPU-minutes."]}}